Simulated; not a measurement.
{"film": "Ir", "face": "Ir(100)", "precursor": "IrCp(CO)2", "co_reactants": ["HCOOH"], "abbreviations": {"CpH": "cyclopentadiene, C5H6", "Cp": "cyclopentadienyl, C5H5"}, "about": "A calculated cycle of thermal atomic layer deposition (ALD), in growth on one face of the film itself, so it says nothing of nucleation on another material. Its values are calculated, and use a measurement only where they say so. The precursor and the process may never have been tried, and volatility wasn't calculated. * marks an adsorbed species, (g) a gas and (s) a solid. Formulas show which atoms are joined, and no multiple bonds.", "caveat": "In rev-vdW-DF2's tests of this slab with Cl, CO and an adatom, a finer k-mesh than the energies' moved an energy of adsorption by up to 0.009 eV (0.5%), a wider cell (where the site was the same) by 0.02 eV (0.9%), and more held layers by 0.06 eV (3.3%), where the percentages are of those energies' mean size. This face is as it was cut. A real clean Ir(100) takes on a denser, nearly hexagonal top layer, which many adsorbates undo, and which wasn't calculated.", "series": ["Thermal ALD on Ir(100) with HCOOH, in which the metal's precursor changes", "Thermal ALD on Ir(100) from IrCp(CO)2, in which the co-reactant changes", "Thermal ALD from IrCp(CO)2 and HCOOH, in which the film or its face changes"], "conditions": "IrCp(CO)2 at 10 Pa for 2 s, then HCOOH at 100 Pa for 10 s, each followed by 5 s in vacuum.", "method": {"slab": "The slab was cut from the crystal at rev-vdW-DF2's lattice (a = 3.859 Å), and is 7.7 Å thick, with its lowest 60% of atoms held. In rev-vdW-DF2 its surface energy is 22% above that of the lowest face that was tried, (111).", "dft": "Plane-wave PAW DFT in our DFT code. Each adsorbed fragment and each step was calculated alone on a slab about 11 to 14 Å wide. Learned potentials proposed poses and paths, and rev-vdW-DF2 gave the structures and the adsorbates' harmonic vibrations. r²SCAN+rVV10, optB88-vdW and RPBE are single points on those. optB88-vdW is close kin to rev-vdW-DF2, so their agreement shows little. RPBE has no dispersion, and can leave a molecule unbound on those structures, which acts as a false barrier to its landing, so its kinetics means little for bulky precursors.", "network": "The steps were listed by rule: the loss of each ligand, the scissions of small fragments, chosen transfers of H and of ligands, and the ways to volatile products. A step outside that list may be faster. A metal complex or silane that any of our cycles doses is taken only in the pose in which it lands, even where a step makes it on the face. Some have a form that is lower by 0.2 to about 2 eV, so such a step can be far too slow. A larger ligand breaks down only by the one or two routes that a rough search with the learned potential PET-MAD found easiest, and takes H in one order. That choice matters: for one Ru precursor, adding other cycles' carbon fragments cut the growth 7 to 600 times, and the precursor's own deposition thousands of times.", "rates": "Harmonic transition-state theory, on the adsorbates' own modes less a saddle's lowest, with those under 50 cm⁻¹ raised to that, and ideal gases with their full entropy. There's no tunnelling, and equivalent paths count once. Diffusion and a molecule's landing in its adsorbed state are assumed to have no barrier. An atom joins or leaves a solid, with no barrier, as a bare adatom. On a flat face a lone one usually lies well above the solid, so the last ligand may leave more easily at a real step or island. A metal atom can also do so with one of the face's O, as at a kink, and in a further run with one halogen. Either can give etching, which may or may not be real. Where DFT's layers of a compound film's own elements, or of Al or Zn, gather into islands, atoms also pass straight between those and the solids, which can speed etching as well as growth, though a step's values are a lone adatom's. Other atoms first have to leave theirs.", "simulation": "Our own mean-field rate equations, with 15 sites a nm² and nothing fitted to measurements, ran from the clean face for up to 100 cycles. Residues can go on building up for thousands, so even a growth that isn't marked as still changing may later fall, or stop. By-products never return, one with a metal, Si or B but no C or H leaves no faster than its vapour pressure in that functional allows (where it isn't also a reactant, and the calculated solids and 100 Pa of O2 can make it up; RPBE's is often many powers of ten above the others', and can give false etching), and the face keeps its structure. In a cycle, residues stay on top and block the face, and a solid that their chemical potentials favour is only noted. The precursor was also run by itself, on the steps that all its cycles on this face share, and once more with its metal's carbides, nitrides, oxides and phosphides free to grow and one atomic layer of the film within reach. Any carbon of its own can also become graphite, with no barrier, in a third such run, and in no other. In those three its own O, and its N except on a nitride, are crowded as its other fragments are. No other solid has a surface of its own, so the model can miss the growth of an oxide that ends a real window. The cycles ended sooner only where they repeated exactly, or were very slow to integrate. Any others are marked as still changing if their deposit varied by over 5% plus 0.005 atoms a nm² in the last 30, unless they swing. A swing's mean can depend on the time steps. Bare foreign adatoms that are under 1e-20 a site name no solid, unless the face also holds islands of them, or bare carbon chains.", "crowding": "A fragment's binding weakens as in DFT's layers of it, or of one with the same two or more atoms other than H, and steeply beyond the densest, which a small cell can make too sharp for a large ligand. Any other, and NH3, is raised by the layer's spreading pressure times its van der Waals footprint, and if it's volatile by at most its binding. Any attraction in DFT's layers is left out, unless single atoms gather into islands. A gas with a calculated vapour pressure counts as volatile above 1e-4 Pa, a sharp switch that can itself start or stop the growth. Only this cycle's own layers lend their curves, so another cycle on this face may crowd the same fragment differently. A molecule that may lie on top of the layer takes almost no room, so one that evaporates slowly can pile up past a layer. A metal complex's saddle is raised as its reactants are, and any other by the mean of its two sides. There are no hydrogen bonds between unlike species, so NH3 and H2O are hindered too much. In 5678 of our rev-vdW-DF2 calculations of a fragment or a saddle in a layer of another, made after this rule was chosen, the mean rise was 0.52 eV, and 0.80 eV by this rule, whose mean error was 0.50 eV (77% of the rises' mean size). 40% of those layers were of O, CO, Cl or F, and 75% on pure metals. A full layer can jam, since a step's products need their whole size in it, which can give a false lack of growth. Growth can be very sensitive to those sizes: making one residue 7% smaller cut one cycle's a hundredfold, and giving fragments that differ only in H their own sizes, in place of one, moved some onsets by over 200 K, in several functionals alike. The model also assumes that H crowds only H, that bare metal atoms crowd only each other, that a co-reactant's own O, N, halogen, Si, B, Al or Zn species crowd only each other (but for O beside a halide or oxide precursor), and that all the rest crowd each other. In DFT's layers those groups do crowd each other. The assumption stands in for a real layer's defects and for reactions on top of it, so the groups' amounts can add up to more than a real face holds. One further run has a single group. Where a layer was calculated in two cells, and its lone fragment binds more strongly in the wider one than in the narrower, that gain is left out, as is any smaller repulsion."}, "checks_against_measurements": ["This model missed our pass mark against published processes (70% of each outcome right, and temperatures within 50 K, better than guessing their median and 75% in order). So did an earlier version, whose cases guided its changes. It ran at its own doses, on flat faces, and is fitted to no case, but wasn't built blind to any. Growth counted, self-limited or not, at any temperature that the paper tried, unless one foreign solid stayed favoured. The figures are rev-vdW-DF2's. Its new cases are too few for a pass. Of 6 processes that grew the metal, it grew it in 3, but all of those are just old cases with one more dose. In 6 that grew an oxide or a nitride, it grew no metal, but nothing else either. For 7 precursors, its temperatures of decomposition were a mean 219 K from the published ones (42% of the absolute temperature; +162 K with its sign), or 120 K (23%; +40 K) if their carbon can become graphite, against 85 K for guessing their median. Many of the published ones are only upper bounds, and one is disputed. On the old cases, which are no test of the changes, it grew the metal in 19 of the 24 that did (RPBE in 4, and rev-vdW-DF2 in 2 if every adsorbate crowds every other), and wrongly in 3 of the 11 that didn't. It was off by 78 K (16%; +58 K) in 18 lowest reported temperatures of growth, against 47 K for guessing, and by 267 K (50%; +255 K) in 8 of decomposition, or 126 K (24%; +37 K) with graphite, against 86 K. Temperatures outside 50 to 650 °C count as those ends, and without graphite 9 of the 15 precursors didn't decompose below 650 °C. Most of the processes that grew the metal burn the ligands of Ru, Rh or Ir, and none confirms the model's growth from a chloride, or of a silicide or an aluminide.", "The model also missed our pass mark on published processes for Co, Cu, Ni, Pt, W and four nitrides, with no silicide or aluminide among them. They were listed beforehand, but the model was then changed after runs on closely related cycles, and a few weren't calculated. In rev-vdW-DF2 it grew the metal in 13 of 15 that did (7 if every adsorbate crowds every other, and 4 in RPBE), though two of those were only a Cu precursor's own decomposition. The count stayed at 13 until more of nitrogen's steps were added, which made it 14, but that came after these results had been seen, so the gain is no test. It grew the metal in just 2 of 12 more that had been set aside as poorer tests. It grew a conducting nitride in 2 of 10 that did, and only from 450 °C. Of 28 that gave an oxide, another nitride or nothing, it wrongly grew the conductor in 11 (4 with that crowding), and nothing in 14. With O₂ or O₃ as the only co-reactant, all 12 processes of Co, Cu, Ni and W really gave oxides, but it gave the metal in 7. It was off by a mean 122 K (23% of the absolute temperature; +89 K with its sign) in 11 lowest reported temperatures of growth, most of all on the nitrides, against 79 K for guessing their median. In 11 temperatures of decomposition, many only bounds and none on Cu or Ni, it was off by 264 K (51%; +264 K), or 135 K (26%; +84 K) with graphite, against 66 K. Those figures count as 650 °C the 2 that didn't grow below that, and the 7 that didn't decompose (1 with graphite).", "Against the tabulated enthalpies of 26 whole reactions of 12 precursors (halides, carbonyls and RuO₄), for each molecule of precursor, the mean absolute error was 1.57 eV (47% of the mean size) in rev-vdW-DF2, 1.59 (47%) in r²SCAN+rVV10, 1.94 (57%) in optB88-vdW and 1.76 (52%) in RPBE. Every one was too far uphill in every method, so the methods' spread doesn't show this error. VASP repeated three of them in all but RPBE, and was a further 0.05 to 0.36 eV uphill (2% to 13% of the error). In rev-vdW-DF2, 93 differences between them of over 0.3 eV (5.1 on average) were 15% off, and 95% had the right sign. So rev-vdW-DF2 missed our pass mark (0.5 eV and 15%). For 3 that burn two precursors' ligands, the mean absolute error was 5.53 eV (8.9% of the mean size) in rev-vdW-DF2, 4.46 (7.1%) in r²SCAN+rVV10, 5.67 (9.1%) in optB88-vdW and 4.88 (7.8%) in RPBE. So rev-vdW-DF2 missed our pass mark (the same).", "Against 15 barriers of small molecules on Ru, Rh, Ir and NiAl, derived from measurements (three are those of functionals that match molecular beams, one of them RPBE), the mean absolute error was 0.41 eV (46% of the mean size) in rev-vdW-DF2, 0.50 (55%) in r²SCAN+rVV10, 0.35 (39%) in optB88-vdW and 0.16 (18%) in RPBE. On average rev-vdW-DF2 put the 7 from the gas 0.56 eV (77%) too low, the 5 splittings on the surface 0.29 eV (31%) too low and the 3 recombinations 0.28 eV (22%) too high. In rev-vdW-DF2, 29 differences between them of over 0.2 eV (0.87 on average) were 58% off, and 86% had the right sign. So rev-vdW-DF2 missed our pass mark (0.2 eV and 25%, with differences under 50% off and 85% right in sign). RPBE met it. Trends between faces are barely tested. No measured case had a halogen, a precursor or a large ligand, or was on Mo or a silicide.", "Against 9 binding energies of H, O and small molecules on Ru, Rh and Ir, derived from measurements, the mean absolute error was 0.33 eV (29% of the mean size) in rev-vdW-DF2, 0.49 (43%) in r²SCAN+rVV10, 0.33 (29%) in optB88-vdW and 0.29 (25%) in RPBE. In rev-vdW-DF2, all of them were too strong. RPBE's error is mostly that of NH₃ and two alkanes, which it binds too weakly or not at all. In rev-vdW-DF2, 7 differences between them of over 0.2 eV (0.61 on average) were 25% off, and 100% had the right sign. So rev-vdW-DF2 missed our pass mark (0.2 eV and 25%, with differences under 50% off and 85% right in sign). Trends between faces are barely tested. No measured case had a halogen, a precursor or a large ligand, or was on Mo or a compound."], "this_network": {"fragments": 72, "steps": {"with a saddle": 99, "with no saddle on their lowest proposed path": 2, "with an estimated top": 3, "dropped, since a fragment of theirs falls apart by itself": 1, "left out for want of a value": 1}, "layers": 13, "left_out": ["C2H5* → CH3* + CH2*"]}, "how_steps_are_given": "Each functional's list is the reaction energy and the barrier (electronic, in eV), and log10 of the rate constant per second at 200, 300 and 400 °C. All are for the bare face, and count from reactants that lie apart, so crowding changes them. A rate is the constant times each reactant's coverage, and a landing's is for one site at its dose's pressure. The bonds and the prefactor are rev-vdW-DF2's, and the prefactor goes with the electronic barrier at 300 °C. The lists of fastest steps rank only scissions, chosen transfers and desorption, and not additions or most other reverse steps, which may be faster.", "cycle": {"simulation": "rev-vdW-DF2's at 400 °C", "outcome": "self-limited growth, with solid C favoured", "its last cycle's balance for each Ir atom, to two figures, without traces but with side reactions, which an endless supply of gas can make huge": "IrCp(CO)2(g) + 20000 HCOOH(g) → Ir(s) + 19000 CO2(g) + 1900 CO(g) + 19000 H2(g) + 1900 H2O(g)", "route": "One closed route along that cycle's net flows, for one unit of Ir. Others run beside it, so its net reaction needn't be the balance.", "net": {"reaction": "IrCp(CO)2(g) + 5 HCOOH(g) → Ir(s) + 12 CO(g) + 15/2 H2(g)", "electronic energy, and free energy at 200, 300 and 400 °C with each gas at 1 bar, in eV": {"rev-vdW-DF2": [12.85, 1.79, -0.08, -1.96], "r²SCAN+rVV10": [13.96, 2.9, 1.03, -0.85], "optB88-vdW": [11.93, 0.87, -1.0, -2.88], "RPBE": [11.24, 0.19, -1.68, -3.56]}, "agreement": "The functionals disagree on the sign at 300 °C, where they differ by up to 2.71 eV, or 286% of its mean size.", "by_other_methods": {"about": "Enthalpy at 298 K, partly from measurement. The gases and the solid's free atoms are in each method, in Gaussians, with rev-vdW-DF2's vibrations. The atoms condense by their elements' measured enthalpies of sublimation (CRC Handbook, 2000), and a compound forms from its elements in rev-vdW-DF2. It has no spin–orbit coupling, whose lowering of a heavy atom would put deposition further downhill. No rate or simulation uses it. Against the tabulated enthalpies of 12 reductions of gaseous halides and oxides by H₂, the mean absolute error was 0.46 eV (20% of the mean size) in ωB97M-V, 0.55 (23%) in ωB97M(2) and 0.35 (15%) in CCSD(T). So ωB97M-V missed our pass mark (0.5 eV and 15%). On the 26 reactions by which the slabs' methods were checked, the mean absolute error was 0.72 eV (21% of the mean size) in ωB97M-V, 0.85 (25%) in ωB97M(2) and 0.32 (9.4%) in CCSD(T). On the 3 that burn ligands, the mean absolute error was 1.68 eV (2.7% of the mean size) in ωB97M-V, 1.68 (2.7%) in ωB97M(2) and 0.32 (2.1%) in CCSD(T) (on the 1 that gave a value). No scored case had Rh or Ir.", "enthalpy_at_25_°C_eV": {"CCSD(T)": 7.46, "ωB97M-V": 7.99, "ωB97M(2)": 8.45}}}, "doses": [{"dose": "IrCp(CO)2", "sum": "IrCp(CO)2(g) → Ir(s) + 5/4 CHCCHC* + 2 CO(g) + 5/4 H2(g)", "steps": [{"step": "IrCp(CO)2(g) → IrCp(CO)2*", "rev-vdW-DF2": [-4.7, 0.0, 3.7, 3.6, 3.6], "r²SCAN+rVV10": [-5.28, 0.0, 3.7, 3.6, 3.6], "optB88-vdW": [-4.53, 0.0, 3.7, 3.6, 3.6], "RPBE": [-2.49, 0.0, 3.7, 3.6, 3.6]}, {"step": "IrCp(CO)2* → Ir(Cp)* + 2 CO*, with no saddle by assumption", "note": "Many starts of IrCp(CO)2* fell apart as they relaxed on the learned potential PET-MAD, so the simulation lets it split and rejoin with no saddle, beside any path that has one. DFT didn't test that.", "reaction_energy_eV": {"rev-vdW-DF2": -0.73, "r²SCAN+rVV10": -0.84, "optB88-vdW": -0.86, "RPBE": -1.46}}, {"step": "Ir(Cp)* → Ir(cyclo[CCHCHCHCH])* + H*", "rev-vdW-DF2": [0.17, 1.31, 0.0, 2.1, 3.6], "r²SCAN+rVV10": [0.06, 1.29, 0.2, 2.3, 3.7], "optB88-vdW": [0.31, 1.46, -1.6, 0.8, 2.4], "RPBE": [0.92, 1.86, -5.9, -2.8, -0.6], "bonds_at_the_saddle": "C–H 1.51 Å", "log10_prefactor": 13.6}, {"step": "Ir(cyclo[CCHCHCHCH])* → Ir* + cyclo[CCHCHCHCH]*", "rev-vdW-DF2": [0.23, 0.52, 7.5, 8.5, 9.2], "r²SCAN+rVV10": [0.31, 0.62, 6.4, 7.6, 8.4], "optB88-vdW": [0.17, 0.48, 8.0, 8.8, 9.5], "RPBE": [0.14, 0.48, 7.9, 8.8, 9.4], "bonds_at_the_saddle": "Ir–C 2.82 Å", "log10_prefactor": 13.1}, {"step": "cyclo[CCHCHCHCH]* → cyclo[CCCHCHCH]* + H*", "rev-vdW-DF2": [-0.08, 0.54, 8.5, 9.3, 9.9], "r²SCAN+rVV10": [-0.18, 0.5, 8.9, 9.7, 10.2], "optB88-vdW": [-0.03, 0.6, 7.8, 8.8, 9.4], "RPBE": [-0.08, 0.54, 8.4, 9.3, 9.9], "bonds_at_the_saddle": "C–H 1.51 Å", "log10_prefactor": 14.1}, {"step": "cyclo[CCCHCHCH]* → CCHCHCHC*", "rev-vdW-DF2": [-0.36, 0.94, 4.6, 6.3, 7.5], "r²SCAN+rVV10": [-0.5, 1.04, 3.5, 5.4, 6.8], "optB88-vdW": [-0.32, 0.83, 5.8, 7.3, 8.3], "RPBE": [-0.27, 0.72, 6.9, 8.2, 9.1], "bonds_at_the_saddle": "C–C 2.06 Å", "log10_prefactor": 14.5}, {"step": "CCHCHCHC* → CHCHC* + CHC*", "rev-vdW-DF2": [-0.04, 1.18, 1.4, 3.5, 4.9], "r²SCAN+rVV10": [-0.09, 1.25, 0.6, 2.8, 4.4], "optB88-vdW": [-0.02, 1.2, 1.1, 3.3, 4.8], "RPBE": [-0.06, 1.2, 1.2, 3.3, 4.8], "bonds_at_the_saddle": "C–C 2.04 Å", "log10_prefactor": 13.9}, {"step": "CHCHC* → CHC* + CH*", "rev-vdW-DF2": [-0.79, 1.01, 3.0, 4.8, 6.1], "r²SCAN+rVV10": [-0.9, 0.97, 3.4, 5.1, 6.3], "optB88-vdW": [-0.67, 1.04, 2.7, 4.5, 5.8], "RPBE": [-0.76, 1.05, 2.6, 4.5, 5.8], "bonds_at_the_saddle": "C–C 1.99 Å", "log10_prefactor": 13.7}, {"step": "CO* → CO(g)", "times": "2", "rev-vdW-DF2": [2.24, 2.24, -7.5, -3.5, -0.7], "r²SCAN+rVV10": [2.48, 2.48, -10.0, -5.6, -2.5], "optB88-vdW": [2.2, 2.2, -7.1, -3.2, -0.4], "RPBE": [1.87, 1.87, -3.6, -0.3, 2.0], "log10_prefactor": 16.2}, {"step": "CH* → C* + H*", "times": "1/2", "rev-vdW-DF2": [0.09, 1.03, 3.5, 5.2, 6.5], "r²SCAN+rVV10": [0.01, 1.06, 3.3, 5.0, 6.3], "optB88-vdW": [0.13, 1.09, 2.9, 4.8, 6.1], "RPBE": [0.14, 1.08, 3.0, 4.8, 6.1], "bonds_at_the_saddle": "C–H 1.46 Å", "log10_prefactor": 14.3}, {"step": "CH* + C* → CHC*", "times": "1/2", "rev-vdW-DF2": [0.58, 1.93, -7.6, -4.0, -1.4], "r²SCAN+rVV10": [0.71, 2.06, -8.9, -5.1, -2.4], "optB88-vdW": [0.47, 1.88, -7.0, -3.5, -1.0], "RPBE": [0.56, 1.91, -7.3, -3.8, -1.3], "bonds_at_the_saddle": "C–C 1.95 Å", "log10_prefactor": 13.0}, {"step": "2 CHC* → CHCCHC*", "times": "5/4", "rev-vdW-DF2": [0.23, 1.59, -4.1, -1.1, 1.0], "r²SCAN+rVV10": [0.32, 1.7, -5.3, -2.1, 0.1], "optB88-vdW": [0.22, 1.63, -4.5, -1.5, 0.7], "RPBE": [0.25, 1.61, -4.2, -1.2, 0.9], "bonds_at_the_saddle": "C–C 1.84 Å", "log10_prefactor": 12.9}, {"step": "2 H* → H2*, with no saddle by assumption", "times": "5/4", "note": "Many starts of H2* fell apart as they relaxed on the learned potential PET-MAD, so the simulation lets it split and rejoin with no saddle, beside any path that has one. DFT didn't test that.", "reaction_energy_eV": {"rev-vdW-DF2": 1.24, "r²SCAN+rVV10": 1.51, "optB88-vdW": 1.13, "RPBE": 1.04}}, {"step": "H2* → H2(g)", "times": "5/4", "rev-vdW-DF2": [0.05, 0.05, 11.7, 11.6, 11.6], "r²SCAN+rVV10": [0.07, 0.07, 11.5, 11.5, 11.4], "optB88-vdW": [0.06, 0.06, 11.5, 11.5, 11.5], "RPBE": [-0.03, 0.0, 12.6, 12.3, 12.2], "log10_prefactor": 12.1}, {"step": "Ir* → Ir(s)", "reaction_energy_eV": {"rev-vdW-DF2": -0.85, "r²SCAN+rVV10": -0.91, "optB88-vdW": -0.74, "RPBE": -0.7}}]}, {"dose": "HCOOH", "sum": "5/4 CHCCHC* + 5 HCOOH(g) → 10 CO(g) + 25/4 H2(g)", "steps": [{"step": "CHCCHC* → 2 CHC*", "times": "5/4", "rev-vdW-DF2": [-0.23, 1.36, -0.3, 2.1, 3.9], "r²SCAN+rVV10": [-0.32, 1.38, -0.5, 1.9, 3.7], "optB88-vdW": [-0.22, 1.4, -0.8, 1.7, 3.5], "RPBE": [-0.25, 1.36, -0.3, 2.1, 3.9], "bonds_at_the_saddle": "C–C 1.84 Å", "log10_prefactor": 14.1}, {"step": "HCOOH(g) → HCOOH*", "times": "5", "rev-vdW-DF2": [-0.85, 0.0, 5.1, 5.0, 5.0], "r²SCAN+rVV10": [-1.06, 0.0, 5.1, 5.0, 5.0], "optB88-vdW": [-0.87, 0.0, 5.1, 5.0, 5.0], "RPBE": [-0.2, 0.0, 3.3, 3.1, 3.0]}, {"step": "HCOOH* → HCOO* + H*", "times": "5", "rev-vdW-DF2": [-0.8, 0.33, 10.6, 11.0, 11.3], "r²SCAN+rVV10": [-0.95, 0.35, 10.3, 10.7, 11.1], "optB88-vdW": [-0.8, 0.3, 10.9, 11.2, 11.5], "RPBE": [-0.62, 0.32, 10.7, 11.0, 11.3], "bonds_at_the_saddle": "O–H 1.85 Å", "log10_prefactor": 13.9}, {"step": "HCOO* → HCO* + O*", "times": "5", "rev-vdW-DF2": [0.08, 0.71, 5.3, 6.5, 7.3], "r²SCAN+rVV10": [0.02, 0.73, 5.0, 6.3, 7.2], "optB88-vdW": [0.15, 0.75, 4.8, 6.1, 7.0], "RPBE": [0.38, 0.95, 2.7, 4.3, 5.5], "bonds_at_the_saddle": "O–C 1.85 Å", "log10_prefactor": 12.7}, {"step": "HCO* → CO* + H*", "times": "5", "rev-vdW-DF2": [-0.87, 0.71, 7.1, 8.4, 9.3], "r²SCAN+rVV10": [-0.95, 0.84, 5.7, 7.2, 8.3], "optB88-vdW": [-0.91, 0.65, 7.7, 8.9, 9.7], "RPBE": [-1.19, 0.41, 10.3, 11.0, 11.5], "bonds_at_the_saddle": "C–H 1.17 Å", "log10_prefactor": 14.6}, {"step": "CHC* → CH* + C*", "times": "5/2", "rev-vdW-DF2": [-0.58, 1.35, -0.8, 1.6, 3.3], "r²SCAN+rVV10": [-0.71, 1.35, -0.9, 1.6, 3.3], "optB88-vdW": [-0.47, 1.4, -1.4, 1.1, 2.9], "RPBE": [-0.56, 1.35, -0.8, 1.6, 3.3], "bonds_at_the_saddle": "C–C 1.95 Å", "log10_prefactor": 13.5}, {"step": "CH* → C* + H*", "times": "5/2", "values": "as above"}, {"step": "C* + O* → CO*", "times": "5", "rev-vdW-DF2": [-0.7, 1.42, -2.4, 0.2, 2.1], "r²SCAN+rVV10": [-0.64, 1.54, -3.7, -0.9, 1.2], "optB88-vdW": [-0.81, 1.34, -1.6, 0.9, 2.7], "RPBE": [-1.04, 1.44, -2.6, 0.1, 2.0], "bonds_at_the_saddle": "C–O 2.00 Å", "log10_prefactor": 12.7}, {"step": "CO* → CO(g)", "times": "10", "values": "as above"}, {"step": "2 H* → H2*, with no saddle by assumption", "times": "25/4", "values": "as above"}, {"step": "H2* → H2(g)", "times": "25/4", "values": "as above"}]}]}, "competing_reactions": {"fastest_steps_of_each_reactant_and_ligand": {"IrCp(CO)2*": [{"step": "IrCp(CO)2* → Ir(Cp)* + 2 CO*, with no saddle by assumption", "values": "as above"}, {"step": "IrCp(CO)2* → IrCp(CO)* + CO*", "note": "Its lowest proposed path had no saddle. Any further barrier is the height of a pose on that path over the lowest one.", "rev-vdW-DF2": [-0.41, 0.11, 11.6, 11.8, 12.0], "r²SCAN+rVV10": [-0.47, 0.06, 12.1, 12.2, 12.3], "optB88-vdW": [-0.45, 0.1, 11.7, 11.9, 12.1], "RPBE": [-0.52, 0.11, 11.6, 11.8, 11.9], "log10_prefactor": 12.8}, {"step": "IrCp(CO)2* → Ir(cyclo[CCHCHCHCH])(CO)2* + H*", "rev-vdW-DF2": [-0.59, 0.69, 6.8, 7.9, 8.7], "r²SCAN+rVV10": [-0.71, 0.6, 7.7, 8.6, 9.3], "optB88-vdW": [-0.55, 0.77, 5.9, 7.2, 8.1], "RPBE": [-0.56, 0.7, 6.7, 7.8, 8.6], "bonds_at_the_saddle": "C–H 1.37 Å", "log10_prefactor": 13.9}, {"step": "IrCp(CO)2* → IrCp(CO)2(g)", "rev-vdW-DF2": [4.7, 4.7, -30.9, -22.2, -16.1], "r²SCAN+rVV10": [5.28, 5.28, -37.2, -27.4, -20.5], "optB88-vdW": [4.53, 4.53, -29.1, -20.7, -14.8], "RPBE": [2.49, 2.49, -7.4, -2.8, 0.4], "log10_prefactor": 19.1}], "HCOOH*": [{"step": "HCOOH* → HCOO* + H*", "values": "as above"}, {"step": "HCOOH* → HCO* + OH*", "rev-vdW-DF2": [-0.74, 0.23, 9.6, 9.9, 10.2], "r²SCAN+rVV10": [-0.94, 0.19, 9.9, 10.2, 10.5], "optB88-vdW": [-0.69, 0.23, 9.6, 9.9, 10.2], "RPBE": [-0.32, 0.49, 6.7, 7.6, 8.2], "bonds_at_the_saddle": "C–O 1.87 Å", "log10_prefactor": 11.9}, {"step": "HCOOH* → COOH* + H*", "rev-vdW-DF2": [-0.95, 0.38, 8.9, 9.5, 10.0], "r²SCAN+rVV10": [-1.14, 0.36, 9.1, 9.7, 10.1], "optB88-vdW": [-0.88, 0.44, 8.4, 9.0, 9.5], "RPBE": [-0.8, 0.53, 7.3, 8.2, 8.8], "bonds_at_the_saddle": "C–H 1.18 Å", "log10_prefactor": 12.9}, {"step": "HCOOH* → HCOOH(g)", "rev-vdW-DF2": [0.85, 0.85, 7.8, 9.3, 10.3], "r²SCAN+rVV10": [1.06, 1.06, 5.6, 7.4, 8.7], "optB88-vdW": [0.87, 0.87, 7.6, 9.1, 10.1], "RPBE": [0.2, 0.2, 13.0, 13.1, 13.1], "log10_prefactor": 16.7}], "(Cp)*": [{"step": "(Cp)* → CHCHCHCHCH*", "rev-vdW-DF2": [0.34, 0.94, 3.0, 4.7, 5.9], "r²SCAN+rVV10": [0.29, 0.91, 3.4, 5.0, 6.2], "optB88-vdW": [0.36, 0.99, 2.5, 4.3, 5.6], "RPBE": [0.38, 0.98, 2.6, 4.4, 5.6], "bonds_at_the_saddle": "C–C 1.98 Å", "log10_prefactor": 13.0}, {"step": "(Cp)* → cyclo[CCHCHCHCH]* + H*", "rev-vdW-DF2": [0.57, 1.29, 1.0, 3.2, 4.8], "r²SCAN+rVV10": [0.51, 1.31, 0.8, 3.0, 4.6], "optB88-vdW": [0.6, 1.32, 0.7, 2.9, 4.5], "RPBE": [0.62, 1.33, 0.7, 2.9, 4.5], "bonds_at_the_saddle": "C–H 1.62 Å", "log10_prefactor": 14.6}], "CO*": [{"step": "CO* → CO(g)", "values": "as above"}, {"step": "CO* → C* + O*", "rev-vdW-DF2": [0.7, 2.12, -10.3, -6.5, -3.8], "r²SCAN+rVV10": [0.64, 2.19, -11.0, -7.1, -4.3], "optB88-vdW": [0.81, 2.15, -10.7, -6.8, -4.0], "RPBE": [1.04, 2.48, -14.2, -9.7, -6.5], "bonds_at_the_saddle": "C–O 2.00 Å", "log10_prefactor": 12.1}]}, "the_precursor_alone": {"about": "One dose and purge of the precursor on the clean face at 400 °C, in rev-vdW-DF2's simulation.", "gases_given_off_less_taken_up_per_nm2": {"CO(g)": 6.9, "H2(g)": 4.3, "IrCp(CO)2(g)": -3.4, "C2H2(g)": 0.56, "CH2CHCCH(g)": 0.024}, "left_on_each_nm2": {"CHCCHC*": 3.6, "C*": 0.97, "C2*": 0.17}, "doubt": "For its gases to leave at 400 °C, the model's crowding has to weaken their binding: C2H2's by at least 1.2 eV. On a real face they may stay, or react in another way.", "one_of_its_routes": "IrCp(CO)2(g) → Ir(s) + 5/4 CHCCHC* + 2 CO(g) + 5/4 H2(g)", "steps": [{"step": "IrCp(CO)2(g) → IrCp(CO)2*", "values": "as above"}, {"step": "IrCp(CO)2* → Ir(Cp)* + 2 CO*, with no saddle by assumption", "values": "as above"}, {"step": "Ir(Cp)* → Ir(cyclo[CCHCHCHCH])* + H*", "values": "as above"}, {"step": "Ir(cyclo[CCHCHCHCH])* → Ir* + cyclo[CCHCHCHCH]*", "values": "as above"}, {"step": "cyclo[CCHCHCHCH]* → cyclo[CCCHCHCH]* + H*", "values": "as above"}, {"step": "cyclo[CCCHCHCH]* → CCHCHCHC*", "values": "as above"}, {"step": "CCHCHCHC* → CHCHC* + CHC*", "values": "as above"}, {"step": "CHCHC* → CHC* + CH*", "values": "as above"}, {"step": "CO* → CO(g)", "times": "2", "values": "as above"}, {"step": "CH* → C* + H*", "times": "1/2", "values": "as above"}, {"step": "CH* + C* → CHC*", "times": "1/2", "values": "as above"}, {"step": "2 CHC* → CHCCHC*", "times": "5/4", "values": "as above"}, {"step": "2 H* → H2*, with no saddle by assumption", "times": "5/4", "values": "as above"}, {"step": "H2* → H2(g)", "times": "5/4", "values": "as above"}, {"step": "Ir* → Ir(s)", "values": "as above"}]}, "by_thermodynamics": {"about": "Each reactant's most favourable overall reaction by itself or with the film, whatever its rate, among the calculated solids and this network's gases, by rev-vdW-DF2's free energy at 300 °C.", "IrCp(CO)2": {"reaction": "IrCp(CO)2(g) → Ir(s) + 19/4 C(s) + CO2(g) + 5/4 CH4(g)", "electronic energy, and free energy at 200, 300 and 400 °C with each gas at 1 bar, in eV": {"rev-vdW-DF2": [-3.67, -4.13, -4.22, -4.3], "r²SCAN+rVV10": [-3.79, -4.25, -4.34, -4.42], "optB88-vdW": [-3.68, -4.13, -4.22, -4.31], "RPBE": [-2.6, -3.05, -3.14, -3.23]}, "agreement": "The functionals agree on the sign at 300 °C, where they differ by up to 1.20 eV, or 30% of its mean size."}, "HCOOH": {"reaction": "HCOOH(g) → 3/4 CO2(g) + 1/4 CH4(g) + 1/2 H2O(g)", "electronic energy, and free energy at 200, 300 and 400 °C with each gas at 1 bar, in eV": {"rev-vdW-DF2": [-0.48, -0.78, -0.84, -0.9], "r²SCAN+rVV10": [-0.51, -0.81, -0.87, -0.93], "optB88-vdW": [-0.5, -0.8, -0.86, -0.92], "RPBE": [-0.62, -0.92, -0.98, -1.04]}, "agreement": "The functionals agree on the sign at 300 °C, where they differ by up to 0.14 eV, or 16% of its mean size."}}, "decomposition_in_the_gas": {"method": "Single points in Gaussian bases in our DFT code, on PBE0-D3(BJ) structures, for the single steps that a search with the learned potential OrbMol-v2 found likeliest. Saddles have transition-state theory's rates, and bonds that break without one a ceiling, from rejoining at every collision. The rates are for 10 Pa of the vapour in 100 Pa of N2, and are forward ones alone, so less is lost where the products rejoin. Surfaces, chains and routes of several steps aren't counted, and can be far faster. Against 5 measured rates of silanes' and aluminium alkyls' eliminations at high pressure, the rates were off by a mean factor of 18.1 in ωB97M-V, 19.8 in PBE0-D3(BJ) and 86.0 in r²SCAN-D4. As free-energy barriers, in ωB97M-V, 8 differences between them of over 0.2 eV (0.68 on average) were 29% off, and 100% had the right sign. So ωB97M-V missed our pass mark (tenfold, with differences under 50% off and 85% right in sign). No transition metal's rate was checked, nor the slowing at low pressure. These rates aren't in the simulation.", "IrCp(CO)2": {"fastest_at_400_°C": "IrCp(CO)2 → IrCp(CO) + CO", "doubts": ["Some of these results are doubtful; see the notes after them."], "log10 of a ceiling on the calculated channels' forward rate per second at 200, 300 and 400 °C": {"ωB97M-V": [-11.3, -6.1, -2.4], "PBE0-D3(BJ)": [-14.3, -8.5, -4.5], "r²SCAN-D4": [-14.4, -8.6, -4.6], "ωB97M(2)": [-14.0, -8.3, -4.4], "CCSD(T)": [-12.7, -7.2, -3.4]}, "notes_on_the_results": {"doubts": ["The fastest channel, IrCp(CO)2 → IrCp(CO) + CO, needs a change of spin, so its real rate may be lower by many powers of ten."]}}, "HCOOH": {"fastest_at_400_°C": "HCOOH → H2O + CO", "log10 of the calculated channels' forward rate per second at 200, 300 and 400 °C": {"ωB97M-V": [-18.4, -13.1, -9.4], "PBE0-D3(BJ)": [-18.0, -12.8, -9.1], "r²SCAN-D4": [-16.7, -11.7, -8.2], "ωB97M(2)": [-18.3, -13.0, -9.3], "CCSD(T)": [-18.4, -13.1, -9.3]}}}}, "simulated_growth": {"about": "Simulated every 25 °C. Growth is the metal's atoms a nm² in the last cycle, and counts from 0.15. It's unlimited, as in chemical vapour deposition, if it's over 30 or if a dose of the precursor by itself still deposits over a quarter as much after 200 to 1,900 s of it, on the shared steps, which lack any traps or routes that this cycle's add. That deposit may then still be changing, by tenfold or more. What one reactant deposits otherwise is named at about that share, and etching is a net loss of the metal. Such rates assume an endless supply of gas. Self-limited growth needn't be saturated, since the cycle may clear the residues that stop a reactant by itself. A window is where growth is self-limited, the metal's share of the deposit is within 9 at.% of the film's, the precursor doesn't go on depositing with its residues, and no foreign solid is named. One is named only if it's favoured at the end of every dose (in unlimited growth, of the precursor's), among the elements and the incomplete set of compounds, nearly all binary, that were calculated. The face also has to hold over one atom a nm² of each of its foreign elements, even if only in whole ligands, so a solid may be favoured within a window too. Of several, the one that gains most for each of its atoms is named, though another may be more stable. Where the cycles swing, and no solid passes that test in all of them, one that passes it in over half of them is named. Wherever growth passed those tests as self-limited, up to five cycles were also run with the precursor's dose 100 times as long, and likewise with that of any co-reactant with Al or Zn. The precursor's part of a deposit is its metal, and that co-reactant's is all the rest. Unless that part was then under 4.5 atoms a nm², or under 7.5 times the usual growth, whole runs followed with the dose 10 and 100 times as long, and one that swings gives its mean. A rise from one length to the next is steep if each usual dose's length adds over 0.15 atoms a nm², and over a quarter of the usual growth. Growth doesn't count as self-limited where that part passes 45 atoms a nm² (80 for the precursor on a metal, with a co-reactant of Si or B, or with one of Al or Zn where the precursor alone deposits under 0.15) with or after a steep rise, even if it then levels off. Where the hundredfold dose gave under 45, but over 13.5 and over 22.5 times the usual growth, a dose 1,000 times as long was run too, which counts only if its own rise is steep. All those runs start from the clean face, which a longer dose can poison sooner, so a rise can be missed. The amounts are given up to 400 °C, and not for the further runs. All four functionals put every checked deposition from a halide, a carbonyl or RuO4 too far uphill, by about half of its enthalpy's mean size, so a lack of growth, or etching, may be false even where they agree.", "doubt": "As the precursor lands, a ligand already lets go of much of its hold on the metal, so its binding includes that, and its first barriers aren't those of the whole molecule. Whether a search finds such a form is partly chance, and can make similar precursors' binding differ by over 2 eV. The precursor's carbon has no sink in the model's main runs, so any that stays shuts the face, and limits the growth by assumption. A lack of deposition by the precursor alone, or a window's upper end, is therefore no sign that it's stable. In the other limit, if its carbon can also become graphite with no barrier, which may be too easy, the precursor alone first goes on depositing at 250 °C in rev-vdW-DF2. Only bare C atoms and chains become graphite, so any other fragments can jam the face, and delay that by over 100 K. At 350 °C in optB88-vdW the cycles don't settle, but swing, and their mean is given. Such swings need the model's uniform layer, and may not be real.", "rev-vdW-DF2": {"outcomes": {"50 to 375 °C": "no growth of Ir, with solid C favoured", "400 to 550 °C": "self-limited growth, with solid C favoured", "575 to 650 °C": "self-limited growth"}, "°C": [100, 150, 200, 250, 300, 350, 400], "Ir in a cycle": [0, 0, 0, 0, 0, 0.0062, 2.7], "Ir from the precursor alone, with no sink for its carbon": [0.021, 0, 0, 0, 0, 0, 0], "Ir from the precursor alone, if its residues can form solids, and its carbon graphite, with no barrier": [0.021, 0, 0, 2.1, 4.1, 8.4, 53], "C left in broken ligands by its first dose": [10, 14, 17, 17, 17, 16, 16], "at_375_°C_where_the_cycles_give_no_growth": {"left_on_each_nm2": {"CHCCHC*": 4.2, "C*": 0.076}, "most_limiting_step": "HCOOH* → COOH* + H*, in the dose and purge of HCOOH. Its barrier on the bare face is 0.38 eV. Made ten times faster both ways, it raises the growth a few cycles later from 0.016 to 2.8, the most of 20 tried that pile up no residue. Over the last 20 of 200 more cycles the mean growth is 2.8 with that haste, and 0.016 without."}}, "r²SCAN+rVV10": {"outcomes": {"50 to 375 °C": "no growth of Ir, with solid C favoured", "400 to 600 °C": "self-limited growth, with solid C favoured", "625 to 650 °C": "growth; the deposit rises steeply with a longer dose of IrCp(CO)2, to several layers"}, "°C": [100, 150, 200, 250, 300, 350, 400], "Ir in a cycle": [0.014, 0, 0, 0, 0, 0.0054, 2.1], "Ir from the precursor alone, with no sink for its carbon": [0.013, 0, 0, 0, 0, 0, 0], "Ir from the precursor alone, if its residues can form solids, and its carbon graphite, with no barrier": [0.013, 0, 0, 1.7, 3.6, 5.5, 25], "still_changing_in_the_last_cycle": "100 °C", "C left in broken ligands by its first dose": [9.7, 11, 17, 17, 17, 16, 16], "at_375_°C_where_the_cycles_give_no_growth": {"left_on_each_nm2": {"CHCCHC*": 4.2}, "most_limiting_step": "C2H2* → C2H2(g), in the dose and purge of IrCp(CO)2. Its barrier on the bare face is 4.03 eV. Made ten times faster both ways, it raises the growth a few cycles later from 0.018 to 0.054, the most of 22 tried that pile up no residue. Over the last 20 of 200 more cycles the mean growth is 0.068 with that haste, and 0.018 without."}}, "optB88-vdW": {"outcomes": {"50 to 325 °C": "no growth of Ir, with solid C favoured", "350 to 500 °C": "self-limited growth, with solid C favoured", "525 °C": "self-limited growth", "550 to 600 °C": "growth; the deposit rises steeply with a longer dose of IrCp(CO)2, to several layers", "625 to 650 °C": "unlimited growth, with solid C favoured"}, "°C": [100, 150, 200, 250, 300, 350, 400], "Ir in a cycle": [0, 0.014, 0, 0, 0, 1.4, 4.2], "Ir from the precursor alone, with no sink for its carbon": [0, 0.015, 0, 0, 0, 0, 0.026], "Ir from the precursor alone, if its residues can form solids, and its carbon graphite, with no barrier": [0, 0.015, 0, 0, 0, 2.0, 31], "still_changing_in_the_last_cycle": "150 °C", "where_the_layer_swings_from_cycle_to_cycle_so_that_the_last_ones'_mean_is_given": "350 °C", "C left in broken ligands by its first dose": [6.9, 2.1, 5.7, 20, 20, 18, 16], "at_325_°C_where_the_cycles_give_no_growth": {"left_on_each_nm2": {"CCHCHCHC*": 2.6, "CHCCHC*": 1.1, "C*": 0.11, "CHCHC*": 0.086}}}, "RPBE": {"outcomes": {"50 °C": "no growth of Ir", "75 to 450 °C": "no growth of Ir, with solid C favoured", "475 to 650 °C": "self-limited growth"}, "°C": [100, 150, 200, 250, 300, 350, 400], "Ir in a cycle": [0, 0, 0, 0, 0, 0, 0.0057], "Ir from the precursor alone, with no sink for its carbon": [0, 0, 0, 0, 0.027, 0, 0], "Ir from the precursor alone, if its residues can form solids, and its carbon graphite, with no barrier": [0, 0, 0, 0, 0.039, 0.59, 4.3], "still_changing_in_the_last_cycle": "300 °C", "C left in broken ligands by its first dose": [0.46, 0.11, 0.035, 0.065, 0.24, 2.0, 7.1], "at_400_°C_where_the_cycles_give_no_growth": {"left_on_each_nm2": {"C*": 6.8}, "most_limiting_step": "C2H2* → C2H2(g), in the dose and purge of HCOOH. Its barrier on the bare face is 2.96 eV. Made ten times faster both ways, it raises the growth a few cycles later from 0.0057 to 0.011, the most of 14 tried that pile up no residue. Over the last 20 of 200 more cycles the mean growth is 0.011 with that haste, and 0.0057 without."}}, "rev-vdW-DF2, if every adsorbate crowds every other": {"50 to 450 °C": "no growth of Ir, with solid C favoured", "475 to 550 °C": "self-limited growth, with solid C favoured", "575 to 600 °C": "growth, with solid C favoured; the deposit rises steeply with a longer dose of IrCp(CO)2, to several layers", "625 to 650 °C": "self-limited growth, with solid C favoured"}}, "one_simulated_cycle": {"about": "Cycle 3 of rev-vdW-DF2's simulation at 400 °C, on each nm². Only the largest amounts are given.", "doses": [{"dose": "IrCp(CO)2", "gases_given_off_less_taken_up": {"CO(g)": 5.9, "H2(g)": 3.0, "IrCp(CO)2(g)": -2.7, "C2H2(g)": 0.096}, "left_after_its_purge": {"CHCCHC*": 3.6, "C*": 1.0, "C2*": 0.2}}, {"dose": "HCOOH", "gases_given_off_less_taken_up": {"HCOOH(g)": -55000, "H2(g)": 50000, "CO2(g)": 50000, "CO(g)": 5200, "H2O(g)": 5200}, "left_after_its_purge": {"C*": 2.6, "CO*": 0.53}}]}, "simulated_window_up_to_400_°C": {"rev-vdW-DF2": "none", "r²SCAN+rVV10": "none", "optB88-vdW": "none", "RPBE": "none", "agreement": "No functional has one.", "rev-vdW-DF2, if every adsorbate crowds every other": "none", "rev-vdW-DF2, if the steps whose tops weren't found have no barrier": "none", "self-limited growth, without the window's other conditions": {"rev-vdW-DF2": "400 °C", "r²SCAN+rVV10": "400 °C", "optB88-vdW": "350 to 400 °C", "RPBE": "none"}}}